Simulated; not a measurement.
{"formula": "Ag5VS4F2", "space_group": "Amm2", "property": "band gap under pressure", "method": {"name": "r²SCAN, from cells of slightly less and more volume with the shape and atoms relaxed, at 0 K", "program": "dft", "known_error": "In our tests of r²SCAN on nine mostly stiff crystals without moments, the gap's dE/d ln V was on average 1.0 eV from the measured one and its dE/dP 7 meV per GPa, though a soft crystal's error per GPa can be many times that."}, "notes": ["The remaining notes are on the crystal's structure and ground state.", "r²SCAN puts Cu's and Ag's filled d levels too high, so such a compound's gap is typically 0.6 to 1.1 eV too narrow, and can close."], "caution": "Some of these results are doubtful; see the notes after them.", "structure": {"cell": {"a": 6.913, "b": 11.184, "c": 5.92}, "sites": [["Ag", "2a", 0, 0, 0], ["Ag", "8f", 0.2535, 0.1921, 0.4691], ["V", "2b", 0.5, 0, 0.9067], ["S", "4c", 0.2475, 0, 0.6884], ["S", "4e", 0.5, 0.1558, 0.125], ["F", "4d", 0, 0.186, 0.1928]], "relaxed_in": "r²SCAN", "starting_structure": "a calculated one, made by putting other elements into a structure from the Materials Project or the Crystallography Open Database and relaxing it with the learned potential PET-OMat"}, "values": {"gap_slope_with_pressure_meV_per_GPa": -22.6, "gap_slope_with_log_volume_eV": 1.3, "least_direct_gap_slope_with_log_volume_eV": -0.4, "hydrostatic_bulk_modulus_GPa": 57.7}, "ground_state": {"method": "r²SCAN", "program": "dft", "energy_above_hull_meV_per_atom": 197, "band_gap_eV": 0.45, "magnetic_order": "none"}, "notes_on_the_results": {"notes": ["With 2% less and more volume (steps of 0.02 in ln V), and the shape and atoms relaxed, the pressure changes by +1.22 and −1.09 GPa, which is a bulk modulus of 57.7 GPa. Each 1% of volume changes a by 0.44%, b by 0.12% and c by 0.44%.", "The r²SCAN gap changes by −23 meV when squeezed and by +29 meV when stretched, so dE/d ln V is 1.30 eV and dE/dP is −22.6 meV per GPa.", "The least direct gap changes by +11 meV when squeezed and by −5 meV when stretched, so its dE/d ln V is −0.40 eV and its dE/dP is 7.0 meV per GPa. The two sides differ, so that slope is rough.", "A slope of under 1 eV in the volume is within the method's error, so even its sign is unsure."]}, "run_times": {"this_property": ["r²SCAN relaxation in a fixed cell, 6 runs (12 atoms, 180 k-points): from 15 s (3 steps) to 32 s (5 steps) on 16 vCPUs (AMD EPYC), summing to 2.2 min.", "r²SCAN single point with band energies, 3 runs (12 atoms, 120 k-points, bands at 38 k-points): 28 to 31 s each on 4 vCPUs (AMD EPYC), summing to 87 s.", "Together these used 42 vCPU-minutes."]}}